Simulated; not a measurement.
{"material": "V₃Si on AlGaN₂(0001)", "family": "contacts to nitride semiconductors", "design": {"semiconductor": "AlGaN2", "face": "(0001)", "contact": "V3Si"}, "name": "V₃Si on AlGaN₂(0001)", "semiconductor": "AlGaN2", "semiconductor_face": "(0001)", "contact": "V3Si", "contact_structure": "A15", "contact_space_group": "Pm-3n", "spin": "none, so any magnetic order is left out", "terminating_element": null, "segregated_element": null, "method": "Periodic cells of alternating semiconductor and contact, each with two interfaces and its own orientation of the contact, which takes the strain. The learned potential PET-MAD chose each cell's endings and arrangement. Our DFT code then relaxed all but the semiconductor's middle in r²SCAN (PAW, 480 eV). A barrier joins r²SCAN's Fermi level to the bulk's HSE06 band edges through the electrostatic potential in that middle, with spin–orbit coupling in the valence edge. It is the named face's, and the interface energy is the mean of that face's and the opposite one's. The interface energy is against the bulk semiconductor and the strained contact, whose strain energy is the learned potential's, at the chemical potentials given, which are in the middle of any range that is left free, and against the pure element for any added atoms. That with no reservoir has each cell at the potentials that favour it least, of those that the two crystals allow with the difference between the two mixed elements held as given. A relaxation has settled once its forces are under 0.12 eV/Å and the next step promises under 0.03 eV, or once they are under 0.35 eV/Å and two steps have gained under 0.03 eV.", "check_against_measurements": {"summary": "This method failed its comparison with measurements on such contacts. Against published electron barriers of 13 contacts on GaN and AlN, it was 1.16 eV off (root mean square), though studies of n-type and p-type layers differ by more than that among themselves. Within one study, the difference between two contacts was 1.00 eV off, which is worse than the 0.42 eV of predicting none. AlGaN₂, BN, most compounds and interface energies are unchecked. That comparison came before the search was made to favour stoichiometric faces, and a rerun of most of its cases was still worse than predicting none. The calculated gaps of GaN and AlN are 3.15 and 5.61 eV, against a measured 3.43 (Liu et al., MRS Proceedings) and 6.02 (Physical Review B 82, 075208, 2010). So these values are this method's, and aren't known to be a real contact's.", "properties": {}}, "notes": ["across this face the ordered alloy is a stack of pure planes, and each face is tried with only three of its four endings, so which parent compound's layer the contact meets, and a surplus of up to a plane, needn't be a preference", "on this polar face the barrier is rough, as the potential's slope in the semiconductor's middle is followed in a straight line to the face", "every interface is clean and at 0 K; the search lets the outer 3 to 4 Å of each crystal mix, which for a reactive metal can take up most or all of the contact, as that may be only 11 Å thick", "the search is short and can miss the lowest arrangement, and the barriers have no image lowering or band bending", "the k-mesh is shifted to leave out the zone's centre, so states at a band's very edge aren't sampled; a negative barrier means that the Fermi level lies in the band, and its size is rough", "VASP supplied the band edges' small steps from the k-mesh to the true extrema, and the spin–orbit shift", "the two mixed elements' chemical potentials differ as the energies of formation of AlN and GaN do, or as nearly as the contact allows", "in choosing the cells, any more or less N than a stoichiometric face has was priced at whichever end of the semiconductor's range of chemical potentials favours it least", "AlGaN₂ is an ordered crystal, which stands for the alloy with equal parts", "the search could add or remove outer atoms, so the element that meets the contact needn't be the one that usually ends this face"], "caution": "Some of these results are doubtful; see the notes after them.", "electron_barrier_eV": 0.65, "hole_barrier_eV": 3.54, "hse06_band_gap_eV": 4.18, "interface_energy_J_per_m2": 0.97, "interface_energy_with_no_reservoir_J_per_m2": 1.66, "values_are": "means over the cells", "cells_without_a_result": 0, "barrier_standard_error_eV": 0.24, "barrier_standard_error_is": "from these cells' scatter", "chemical_potentials_against_the_elements_eV": {"Al": -2.6, "Ga": -0.65, "N": -0.65, "V": -0.34, "Si": -1.01}, "cells": [{"contact_face": "(111)", "contact_strains_percent": [-4.9, -4.9], "area_angstrom2": 34.3, "formula": "Al16Ga16N35Si10V31", "electron_barrier_eV": 0.41, "hole_barrier_eV": 3.77, "interface_energy_J_per_m2": 1.06, "rough_electron_barrier_at_the_opposite_face_eV": 1.5, "k_mesh": [6, 6, 1], "largest_force_eV_per_angstrom": 0.075, "relaxation_settled": true, "thickest_mixed_layer_angstrom": 0.0, "contact_atoms": 41, "contact_atoms_over_3.6_angstrom_from_the_semiconductors": 27, "structure_from_the_learned_potential": {"lattice_angstrom": [[6.291, 0.0, 0.0], [-3.145, 5.448, 0.0], [-3.128, 0.025, 35.899]], "species": ["V", "V", "V", "Si", "V", "V", "V", "Si", "V", "V", "V", "Si", "N", "N", "N", "N", "Ga", "Ga", "Ga", "Ga", "N", "N", "N", "N", "Al", "Al", "Al", "Al", "N", "N", "N", "N", "Ga", "Ga", "Ga", "Ga", "N", "N", "N", "N", "Al", "Al", "Al", "Al", "N", "N", "N", "N", "Ga", "Ga", "Ga", "Ga", "N", "N", "N", "N", "Al", "Al", "Al", "Al", "N", "N", "N", "N", "Ga", "Ga", "Ga", "Ga", "Al", "Al", "N", "N", "N", "N", "Al", "Al", "V", "N", "N", "N", "V", "V", "V", "Si", "V", "V", "V", "Si", "V", "V", "V", "Si", "V", "V", "V", "Si", "V", "V", "V", "Si", "V", "V", "V", "Si", "V", "V", "V", "Si"], "cartesian_positions_angstrom": [[2.371, 0.439, -15.464], [3.145, 4.549, -15.463], [-0.802, 3.167, -15.462], [4.718, 0.904, -14.638], [0.756, 1.392, -14.01], [3.128, 2.675, -14.012], [0.833, 4.091, -14.009], [-1.572, 4.536, -13.571], [3.252, 0.494, -12.474], [-1.198, 2.38, -12.474], [2.662, 5.287, -12.471], [1.572, 2.721, -12.171], [3.133, 0.053, -10.554], [-1.52, 2.708, -10.554], [3.105, 5.408, -10.553], [1.572, 2.722, -10.405], [-1.572, 4.539, -9.938], [3.195, 1.839, -9.82], [-0.005, 1.759, -9.821], [1.527, 4.569, -9.82], [-1.573, 4.54, -7.952], [3.155, 1.824, -7.894], [0.003, 1.803, -7.895], [1.561, 4.543, -7.894], [-1.565, 2.734, -7.312], [3.151, 5.436, -7.312], [3.132, 0.001, -7.312], [1.573, 2.723, -7.306], [0.0, -0.004, -5.435], [-1.571, 2.728, -5.435], [3.14, 0.002, -5.435], [1.572, 2.725, -5.432], [1.57, 4.542, -4.754], [3.146, 1.818, -4.754], [-1.574, 4.541, -4.748], [-0.0, 1.815, -4.754], [1.573, 4.54, -2.798], [3.145, 1.816, -2.798], [-1.573, 4.54, -2.798], [0.0, 1.816, -2.798], [0.0, 0.0, -2.226], [-1.573, 2.724, -2.226], [3.145, 0.0, -2.226], [1.573, 2.724, -2.226], [0.0, 0.0, -0.334], [-1.573, 2.724, -0.334], [3.145, 0.0, -0.334], [1.573, 2.724, -0.334], [1.573, 4.54, 0.334], [3.145, 1.816, 0.334], [-1.573, 4.54, 0.334], [0.0, 1.816, 0.334], [1.573, 4.54, 2.3], [3.145, 1.816, 2.3], [-1.573, 4.54, 2.3], [0.0, 1.816, 2.3], [0.0, 0.0, 2.872], [-1.573, 2.724, 2.872], [3.145, 0.0, 2.872], [1.573, 2.724, 2.872], [-0.013, 0.014, 4.795], [-1.574, 2.728, 4.77], [3.14, -0.016, 4.796], [1.59, 2.728, 4.795], [1.572, 4.541, 5.413], [3.167, 1.803, 5.403], [-1.596, 4.534, 5.408], [0.0, 1.842, 5.403], [4.723, 2.734, 8.075], [6.272, 0.101, 7.937], [-1.646, 4.539, 7.404], [0.018, 1.882, 7.388], [3.188, 1.759, 7.396], [1.572, 4.533, 7.517], [-0.075, 5.396, 7.933], [1.648, 2.676, 7.921], [1.586, 4.517, 9.89], [-0.184, 5.185, 9.859], [2.003, 2.673, 9.831], [6.038, 0.416, 9.867], [3.509, 1.562, 10.321], [-1.951, 4.698, 10.53], [0.308, 2.152, 10.566], [-1.535, 2.791, 11.836], [0.076, 4.711, 11.923], [2.281, 3.124, 11.909], [5.603, 0.377, 11.964], [1.564, 0.92, 12.742], [3.922, 1.352, 13.497], [0.064, 2.749, 13.53], [-2.366, 4.145, 13.534], [1.588, 4.559, 14.089], [2.352, 2.278, 14.842], [0.026, 0.914, 14.84], [-0.765, 5.037, 14.846], [-1.561, 2.742, 15.556], [3.119, 4.561, 16.256], [0.824, 3.229, 16.256], [3.96, 0.437, 16.26], [1.584, 0.927, 16.96], [-0.795, 4.072, 17.669], [3.2, 2.737, 17.669], [-0.791, 1.418, 17.67], [1.587, 4.558, 18.362], [3.128, 0.934, 19.079], [-2.321, 5.036, 19.08], [0.811, 2.257, 19.082], [-1.558, 2.742, 19.806]]}, "structure_relaxed_in_r2scan": {"lattice_angstrom": [[6.291, 0.0, 0.0], [-3.145, 5.448, 0.0], [-3.084, 0.007, 35.972]], "species": ["V", "V", "V", "Si", "V", "V", "V", "Si", "V", "V", "V", "Si", "N", "N", "N", "N", "Ga", "Ga", "Ga", "Ga", "N", "N", "N", "N", "Al", "Al", "Al", "Al", "N", "N", "N", "N", "Ga", "Ga", "Ga", "Ga", "N", "N", "N", "N", "Al", "Al", "Al", "Al", "N", "N", "N", "N", "Ga", "Ga", "Ga", "Ga", "N", "N", "N", "N", "Al", "Al", "Al", "Al", "N", "N", "N", "N", "Ga", "Ga", "Ga", "Ga", "Al", "Al", "N", "N", "N", "N", "Al", "Al", "V", "N", "N", "N", "V", "V", "V", "Si", "V", "V", "V", "Si", "V", "V", "V", "Si", "V", "V", "V", "Si", "V", "V", "V", "Si", "V", "V", "V", "Si", "V", "V", "V", "Si"], "cartesian_positions_angstrom": [[2.382, 0.447, -15.483], [3.147, 4.561, -15.482], [-0.798, 3.164, -15.482], [4.722, 0.907, -14.681], [0.771, 1.385, -14.012], [3.14, 2.696, -14.009], [0.819, 4.091, -14.009], [-1.57, 4.54, -13.6], [3.252, 0.48, -12.498], [-1.203, 2.393, -12.5], [2.679, 5.296, -12.499], [1.576, 2.724, -12.172], [3.135, 0.064, -10.535], [-1.507, 2.702, -10.535], [3.098, 5.403, -10.535], [1.576, 2.723, -10.397], [-1.57, 4.539, -9.954], [3.203, 1.847, -9.827], [0.002, 1.752, -9.827], [1.52, 4.571, -9.827], [-1.571, 4.539, -7.926], [3.157, 1.826, -7.871], [0.006, 1.802, -7.871], [1.561, 4.542, -7.871], [-1.561, 2.734, -7.318], [3.152, 5.434, -7.318], [3.133, 0.002, -7.318], [1.574, 2.723, -7.312], [0.002, -0.006, -5.42], [-1.568, 2.727, -5.42], [3.142, 0.002, -5.42], [1.574, 2.724, -5.417], [1.571, 4.54, -4.765], [3.149, 1.818, -4.765], [-1.572, 4.54, -4.759], [0.002, 1.813, -4.765], [1.573, 4.54, -2.798], [3.145, 1.816, -2.798], [-1.573, 4.54, -2.798], [0.0, 1.816, -2.798], [0.0, 0.0, -2.226], [-1.573, 2.724, -2.226], [3.145, 0.0, -2.226], [1.573, 2.724, -2.226], [0.0, 0.0, -0.334], [-1.573, 2.724, -0.334], [3.145, 0.0, -0.334], [1.573, 2.724, -0.334], [1.573, 4.54, 0.334], [3.145, 1.816, 0.334], [-1.573, 4.54, 0.334], [0.0, 1.816, 0.334], [1.573, 4.54, 2.3], [3.145, 1.816, 2.3], [-1.573, 4.54, 2.3], [0.0, 1.816, 2.3], [0.0, 0.0, 2.872], [-1.573, 2.724, 2.872], [3.145, 0.0, 2.872], [1.573, 2.724, 2.872], [-0.025, 0.016, 4.778], [-1.585, 2.729, 4.759], [3.128, -0.023, 4.771], [1.572, 2.733, 4.773], [1.56, 4.543, 5.438], [3.146, 1.798, 5.399], [-1.61, 4.536, 5.429], [-0.012, 1.842, 5.425], [4.669, 2.725, 8.054], [6.252, 0.101, 7.969], [-1.667, 4.543, 7.394], [-0.002, 1.887, 7.386], [3.147, 1.754, 7.34], [1.55, 4.542, 7.466], [-0.094, 5.405, 7.948], [1.633, 2.684, 7.926], [1.583, 4.516, 9.988], [-0.195, 5.233, 9.85], [2.021, 2.677, 9.803], [6.024, 0.434, 9.872], [3.558, 1.601, 10.351], [-1.92, 4.818, 10.687], [0.444, 2.034, 10.726], [-1.456, 2.818, 11.854], [0.145, 4.704, 11.945], [2.371, 3.1, 11.944], [5.634, 0.375, 12.039], [1.619, 0.906, 12.819], [3.98, 1.358, 13.539], [0.12, 2.728, 13.583], [-2.3, 4.131, 13.59], [1.646, 4.55, 14.171], [2.418, 2.278, 14.891], [0.069, 0.896, 14.893], [-0.695, 5.017, 14.893], [-1.5, 2.731, 15.608], [3.183, 4.547, 16.304], [0.877, 3.22, 16.302], [4.009, 0.435, 16.314], [1.637, 0.92, 17.026], [-0.745, 4.058, 17.729], [3.266, 2.725, 17.723], [-0.737, 1.41, 17.728], [1.641, 4.547, 18.409], [3.187, 0.929, 19.152], [-2.27, 5.018, 19.151], [0.853, 2.258, 19.156], [-1.507, 2.732, 19.862]]}}, {"contact_face": "(111)", "contact_strains_percent": [-4.9, -4.9], "area_angstrom2": 34.3, "formula": "Al16Ga16N36Si9V30", "electron_barrier_eV": 0.88, "hole_barrier_eV": 3.3, "interface_energy_J_per_m2": 0.89, "rough_electron_barrier_at_the_opposite_face_eV": 1.49, "k_mesh": [6, 6, 1], "largest_force_eV_per_angstrom": 0.087, "relaxation_settled": true, "thickest_mixed_layer_angstrom": 0.8, "contact_atoms": 39, "contact_atoms_over_3.6_angstrom_from_the_semiconductors": 25, "structure_from_the_learned_potential": {"lattice_angstrom": [[6.291, 0.0, 0.0], [-3.145, 5.448, 0.0], [-2.328, 0.366, 35.583]], "species": ["Si", "V", "V", "V", "Si", "V", "V", "V", "Si", "N", "N", "N", "N", "Ga", "Ga", "Ga", "Ga", "N", "N", "N", "N", "Al", "Al", "Al", "Al", "N", "N", "N", "N", "Ga", "Ga", "Ga", "Ga", "N", "N", "N", "N", "Al", "Al", "Al", "Al", "N", "N", "N", "N", "Ga", "Ga", "Ga", "Ga", "N", "N", "N", "N", "Al", "Al", "Al", "Al", "N", "N", "N", "N", "Ga", "Ga", "Ga", "Ga", "Al", "N", "N", "Al", "N", "N", "Al", "Al", "N", "N", "V", "V", "N", "V", "N", "V", "V", "V", "Si", "V", "V", "V", "Si", "V", "V", "V", "Si", "V", "V", "V", "Si", "V", "V", "V", "Si", "V", "V", "V", "Si", "V", "V", "V"], "cartesian_positions_angstrom": [[-0.001, 1.811, -14.636], [2.33, 1.324, -14.012], [-0.741, 4.072, -14.01], [4.703, 0.04, -14.012], [3.146, 3.629, -13.549], [0.382, 0.35, -12.463], [1.078, 2.868, -12.463], [4.833, 2.217, -12.461], [-0.0, 5.446, -12.179], [4.702, 2.674, -10.547], [0.05, 0.009, -10.547], [1.54, 2.761, -10.547], [0.0, 5.446, -10.418], [1.629, 4.557, -9.855], [3.1, 1.854, -9.855], [-1.585, 4.48, -9.856], [0.001, 1.814, -9.829], [3.134, 1.822, -7.912], [1.585, 4.546, -7.912], [-1.572, 4.526, -7.912], [0.0, 1.816, -7.899], [0.0, 5.447, -7.325], [4.712, 2.718, -7.306], [-3.138, 5.445, -7.306], [1.572, 2.732, -7.306], [0.002, 0.001, -5.432], [-1.575, 2.722, -5.432], [3.144, 0.001, -5.444], [1.57, 2.727, -5.432], [1.572, 4.544, -4.753], [3.142, 1.815, -4.753], [-1.571, 4.54, -4.753], [-0.001, 1.817, -4.751], [1.573, 4.54, -2.798], [3.145, 1.816, -2.798], [-1.573, 4.54, -2.798], [0.0, 1.816, -2.798], [0.0, 0.0, -2.226], [-1.573, 2.724, -2.226], [3.145, 0.0, -2.226], [1.573, 2.724, -2.226], [0.0, 0.0, -0.334], [-1.573, 2.724, -0.334], [3.145, 0.0, -0.334], [1.573, 2.724, -0.334], [1.573, 4.54, 0.334], [3.145, 1.816, 0.334], [-1.573, 4.54, 0.334], [0.0, 1.816, 0.334], [1.573, 4.54, 2.3], [3.145, 1.816, 2.3], [-1.573, 4.54, 2.3], [0.0, 1.816, 2.3], [0.0, 0.0, 2.872], [-1.573, 2.724, 2.872], [3.145, 0.0, 2.872], [1.573, 2.724, 2.872], [-0.018, 0.008, 4.778], [-1.563, 2.734, 4.798], [3.135, 0.003, 4.796], [1.583, 2.704, 4.784], [1.566, 4.52, 5.383], [3.165, 1.822, 5.408], [-1.6, 4.556, 5.408], [0.008, 1.815, 5.427], [-0.006, 5.425, 7.833], [1.533, 4.489, 7.343], [-1.631, 4.603, 7.417], [6.164, 0.01, 7.983], [0.02, 1.827, 7.442], [3.217, 1.837, 7.476], [-1.507, 2.815, 7.963], [1.61, 2.719, 7.994], [-1.446, 2.889, 9.873], [1.823, 2.547, 9.87], [3.42, 1.361, 10.031], [0.043, 1.771, 10.328], [5.609, 0.078, 9.842], [3.255, 3.926, 10.486], [2.85, -0.124, 10.905], [-0.697, 3.735, 11.65], [4.695, -0.026, 11.725], [1.705, 2.783, 11.854], [3.947, 2.159, 12.619], [2.283, 0.344, 12.921], [0.07, 1.686, 13.148], [3.176, 4.466, 13.18], [0.783, 4.02, 13.847], [4.741, 0.823, 14.571], [2.402, 2.159, 14.564], [-1.558, 3.52, 14.559], [0.824, 0.36, 15.236], [2.36, 3.992, 15.941], [3.186, -0.128, 15.945], [0.05, 2.65, 15.953], [3.962, 2.174, 16.651], [-1.565, 4.48, 17.356], [5.572, 0.359, 17.358], [1.587, 1.683, 17.357], [0.816, 3.991, 18.053], [-0.788, 2.17, 18.768], [3.198, 3.513, 18.769], [3.188, 0.844, 18.772], [0.817, 0.36, 19.492], [1.614, 2.642, 20.127], [-0.752, 3.976, 20.132], [4.736, -0.09, 20.13]]}, "structure_relaxed_in_r2scan": {"lattice_angstrom": [[6.291, 0.0, 0.0], [-3.145, 5.448, 0.0], [-2.314, 0.269, 35.645]], "species": ["Si", "V", "V", "V", "Si", "V", "V", "V", "Si", "N", "N", "N", "N", "Ga", "Ga", "Ga", "Ga", "N", "N", "N", "N", "Al", "Al", "Al", "Al", "N", "N", "N", "N", "Ga", "Ga", "Ga", "Ga", "N", "N", "N", "N", "Al", "Al", "Al", "Al", "N", "N", "N", "N", "Ga", "Ga", "Ga", "Ga", "N", "N", "N", "N", "Al", "Al", "Al", "Al", "N", "N", "N", "N", "Ga", "Ga", "Ga", "Ga", "Al", "N", "N", "Al", "N", "N", "Al", "Al", "N", "N", "V", "V", "N", "V", "N", "V", "V", "V", "Si", "V", "V", "V", "Si", "V", "V", "V", "Si", "V", "V", "V", "Si", "V", "V", "V", "Si", "V", "V", "V", "Si", "V", "V", "V"], "cartesian_positions_angstrom": [[0.002, 1.817, -14.676], [2.339, 1.344, -14.008], [-0.761, 4.078, -14.009], [4.711, 0.031, -14.008], [3.144, 3.632, -13.588], [0.365, 0.334, -12.482], [1.099, 2.873, -12.483], [4.828, 2.242, -12.482], [-0.0, 5.447, -12.18], [4.694, 2.666, -10.526], [0.062, 0.008, -10.526], [1.534, 2.773, -10.526], [0.0, 5.448, -10.41], [1.633, 4.566, -9.859], [3.092, 1.856, -9.859], [-1.58, 4.474, -9.858], [-0.0, 1.816, -9.854], [3.132, 1.822, -7.889], [1.585, 4.548, -7.889], [-1.572, 4.525, -7.889], [-0.0, 1.816, -7.878], [-0.0, 5.448, -7.329], [4.714, 2.716, -7.312], [-3.136, 5.448, -7.312], [1.568, 2.732, -7.312], [0.004, -0.0, -5.416], [-1.575, 2.721, -5.416], [3.146, -0.0, -5.427], [1.571, 2.727, -5.416], [1.573, 4.543, -4.763], [3.142, 1.815, -4.763], [-1.57, 4.538, -4.763], [0.0, 1.816, -4.761], [1.573, 4.54, -2.798], [3.145, 1.816, -2.798], [-1.573, 4.54, -2.798], [0.0, 1.816, -2.798], [0.0, 0.0, -2.226], [-1.573, 2.724, -2.226], [3.145, 0.0, -2.226], [1.573, 2.724, -2.226], [0.0, 0.0, -0.334], [-1.573, 2.724, -0.334], [3.145, 0.0, -0.334], [1.573, 2.724, -0.334], [1.573, 4.54, 0.334], [3.145, 1.816, 0.334], [-1.573, 4.54, 0.334], [0.0, 1.816, 0.334], [1.573, 4.54, 2.3], [3.145, 1.816, 2.3], [-1.573, 4.54, 2.3], [0.0, 1.816, 2.3], [0.0, 0.0, 2.872], [-1.573, 2.724, 2.872], [3.145, 0.0, 2.872], [1.573, 2.724, 2.872], [-0.018, 0.002, 4.773], [-1.547, 2.742, 4.774], [3.135, 0.004, 4.764], [1.574, 2.709, 4.76], [1.552, 4.522, 5.416], [3.168, 1.826, 5.406], [-1.589, 4.562, 5.442], [0.011, 1.81, 5.448], [-0.016, 5.476, 7.964], [1.507, 4.484, 7.359], [-1.627, 4.598, 7.428], [6.154, -0.022, 8.0], [0.022, 1.807, 7.454], [3.214, 1.852, 7.348], [-1.527, 2.793, 7.964], [1.641, 2.693, 7.988], [-1.401, 2.834, 9.867], [1.902, 2.457, 9.872], [3.581, 1.245, 10.243], [0.151, 1.7, 10.277], [5.579, 0.028, 9.881], [3.264, 3.835, 10.528], [2.864, -0.23, 11.047], [-0.681, 3.563, 11.652], [4.756, -0.127, 11.803], [1.743, 2.671, 11.876], [3.955, 2.063, 12.709], [2.311, 0.243, 12.983], [0.126, 1.584, 13.198], [3.226, 4.37, 13.219], [0.826, 3.909, 13.89], [4.758, 0.718, 14.621], [2.413, 2.071, 14.617], [-1.524, 3.435, 14.603], [0.841, 0.272, 15.304], [2.385, 3.919, 15.996], [3.204, -0.221, 15.98], [0.069, 2.56, 15.99], [3.979, 2.086, 16.706], [-1.545, 4.398, 17.413], [5.582, 0.266, 17.414], [1.606, 1.592, 17.411], [0.833, 3.901, 18.101], [-0.753, 2.08, 18.827], [3.213, 3.436, 18.831], [3.187, 0.746, 18.826], [0.829, 0.27, 19.544], [1.64, 2.546, 20.176], [-0.747, 3.883, 20.174], [4.75, -0.171, 20.175]]}}], "notes_on_the_results": {"notes": ["in cells 1 and 2 one or more of the contact's atoms have at least four N neighbours, as in their nitride, which the mixed layer's thickness can miss; the barrier is that of this reacted interface", "in cells 1 and 2 the two interfaces together hold much more N than the semiconductor's formula gives, as the search could add and remove atoms; a real contact with less N to draw on could have another barrier", "the search could add or remove atoms at the chemical potentials given, as if from a reservoir, and the interface energy includes what that gained; had the two crystals been their only source, with pure elements left over or the alloy's proportions shifted, the same cells would give 1.66 J/m², or less if those elements reacted in turn"]}, "run_times": ["structure search with the learned potential PET-MAD, 2 runs (107 to 108 atoms): 628 to 713 s each on 16 vCPUs (AMD EPYC).", "r²SCAN relaxation in our DFT code, 2 runs (107 to 108 atoms): 423 to 552 s each on 16 vCPUs (AMD EPYC).", "r²SCAN single point in our DFT code (108 atoms): 526 s on 16 vCPUs (AMD EPYC).", "r²SCAN single point in our DFT code (107 atoms): 146 s on 16 vCPUs (AMD EPYC)."]}